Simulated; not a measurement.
{"material": "amorphous SiO₂/largely crystalline HfO₂ with an oxide layer of 50% B and 50% Mg", "family": "dipole layers between amorphous silica and largely crystalline hafnia", "design": {"dopant": "Mg", "codopant": "B", "share": 50}, "added_cations_1e14_per_cm2": {"B": 3.63, "Mg": 3.63}, "method": "Learned potentials made this structure. NEP89 quenched the two films, and PET-MAD relaxed them, and then, with every mass set to 25 u, melted the middle of the stack at 5000 K, held it at 3200 K for 4.5 ps, cooled it to 1400 K in 9 ps and then to 100 K, and relaxed it. r²SCAN at 500 eV (PAW, Γ point, dipole correction) then relaxed it for up to 12 steps, towards 0.12 eV/Å. Atoms tagged 0 stayed where the potentials put them, and those tagged 2 moved as one body. The undoped stacks' and crystalline oxides' values were calculated beforehand in the DFT code, with the same PAW files. A threshold shift is the vacuum step of a blank, which is the same stack with a layer of HfO₂, less this stack's.", "check_against_measurements": "This method missed its check: for six elements, differences between mean shifts were 0.32 V off, where 0.25 was allowed and predicting no change gives 0.44. That supports a large change's direction, and not its size. The other quantities are unchecked.", "limits": "There is no silicon channel, gate metal or fixed charge, and the layer was put at the interface by hand. The potentials have no explicit long-range electrostatics. PET-MAD's energies favour large dipoles more than r²SCAN's do, so it probably exaggerates differences between layers. The slab's free faces can set its gap. The melt's height is fixed by an assumed volume for each oxide, which the added thickness mostly repeats.", "note": "This is one small glass. Its step scatters from glass to glass by 0.6 to 1.2 V, depending on the layer, so only the mean of many is a prediction. A state's shares are as the DFT code divides it among the atoms, and another division would give other shares.", "zero_of_the_shifts": "The blank only adds HfO₂ to HfO₂, which should shift nothing, yet its vacuum step lies 0.26 ± 0.05 V from that of the stack with no layer, for an unknown cause. So the zero of these shifts is unsure by about that much, and those from the blank were mostly more negative than the measured ones. This layer's mean shift is negative from the blank and positive from the stack with no layer, so the calculation doesn't show which way it moves a threshold.", "threshold_shift_of_all_cells_V": {"mean": -0.23, "standard_error": 0.079, "cells": 127, "mean_from_the_stack_with_no_layer": 0.039}, "r2SCAN": {"vacuum_step_hafnia_less_silica_eV": -1.807, "slab_gap_eV": 3.799, "highest_filled_state_shares": {"O": 0.95, "Si": 0.04, "Hf": 0.0, "Mg": 0.01, "B": 0.0}, "lowest_empty_state_shares": {"O": 0.41, "Si": 0.0, "Hf": 0.59, "Mg": 0.0, "B": 0.0}, "threshold_shift_V": 0.314, "largest_force_left_eV_per_angstrom": 0.066, "dopants": {"B": {"effective_coordination_number": 2.72, "oxygen_bond_angstrom": 1.344, "share_of_its_oxygens_on_Si": 0.27, "share_of_its_oxygens_on_Hf": 0.55}, "Mg": {"effective_coordination_number": 4.16, "oxygen_bond_angstrom": 1.99, "share_of_its_oxygens_on_Si": 0.31, "share_of_its_oxygens_on_Hf": 0.69}}, "Si_O_Si_bridges": 41, "oxygens_on_one_Si": 14, "O_O_bonds": 0}, "HSE06_on_that_structure": {"vacuum_step_hafnia_less_silica_eV": -1.96, "slab_gap_eV": 4.867}, "structure_from_the_learned_potentials": {"cell_angstrom": [10.5, 10.5, 28.0], "elements": "O Si Si O O Si Si O O Si O O Si O O O O O Si O O O O O O O O O Si O O Si O O O Si Si O O O Si O O O Si O O Si O O Si Si Si O Si O O O O Si O O Si Si Si O Si Si O O O O Hf Hf O Hf Hf O O O Hf Hf O O O O O O O O O O Hf O O O Hf Hf Hf O O O O O O Hf O Hf O O O O O O O O O Hf Hf Hf O O O Hf O O O Hf O O Hf Hf Hf O O Hf O O Hf O O Hf O Hf O Mg Mg O B O Mg B O O O O O B Mg O B O", "tags": "100010111110100100110000101010101110111100001000010111000110101000100110121112112212122212122221121221112221121211222221211111121211212222111122111111111111111111", "positions_angstrom": [[10.293, 0.096, 9.864], [2.773, 7.508, 5.983], [5.548, 6.995, 6.787], [3.584, 1.217, 7.728], [2.653, 1.994, 9.868], [3.217, 6.475, 8.493], [10.404, 4.95, 10.475], [2.933, 3.326, 12.144], [4.259, 10.314, 9.916], [7.506, 1.215, 11.317], [7.73, 2.657, 9.069], [2.497, 7.604, 7.582], [1.925, 2.634, 11.114], [8.548, 8.969, 5.825], [0.393, 4.509, 6.562], [10.443, 9.79, 12.551], [6.854, 7.806, 7.299], [10.115, 5.268, 8.924], [3.96, 1.233, 9.311], [5.849, 7.89, 11.728], [9.142, 8.653, 8.395], [6.147, 5.694, 6.025], [2.276, 0.732, 5.596], [8.913, 0.657, 7.362], [0.903, 3.714, 10.541], [10.33, 0.14, 5.218], [1.131, 1.429, 11.845], [8.212, 4.478, 7.269], [1.077, 0.795, 15.909], [4.796, 1.503, 5.446], [9.052, 4.495, 11.188], [2.027, 4.667, 6.515], [2.921, 6.733, 10.052], [7.131, 2.749, 11.921], [5.194, 2.253, 9.777], [0.05, 9.358, 8.816], [6.216, 3.37, 9.264], [6.509, 0.392, 12.251], [9.044, 1.287, 11.755], [2.273, 7.894, 12.315], [6.69, 4.342, 6.726], [7.545, 0.778, 5.102], [4.416, 7.71, 5.831], [2.776, 3.269, 6.106], [10.396, 0.485, 11.444], [5.593, 3.934, 7.868], [2.401, 5.958, 5.547], [9.656, 5.201, 7.377], [9.346, 6.672, 6.766], [7.238, 5.28, 12.812], [8.824, 0.057, 5.83], [3.808, 3.933, 13.328], [1.667, 7.378, 10.88], [0.932, 8.398, 9.83], [1.202, 10.078, 5.923], [2.55, 5.073, 8.003], [4.798, 6.534, 8.147], [0.56, 6.232, 11.21], [9.767, 4.359, 15.162], [6.364, 1.635, 5.859], [6.525, 4.584, 10.289], [6.475, 1.238, 7.441], [7.515, 4.326, 11.576], [3.366, 1.736, 6.212], [7.773, 1.135, 8.424], [0.888, 9.844, 7.513], [2.463, 8.14, 13.945], [8.456, 7.984, 7.091], [6.737, 3.186, 5.614], [3.844, 8.945, 14.304], [7.449, 0.364, 9.849], [1.851, 8.677, 5.33], [4.116, 7.45, 18.762], [4.501, 2.138, 22.472], [2.406, 6.842, 14.928], [7.87, 5.388, 18.494], [0.937, 9.18, 18.684], [2.75, 0.99, 22.897], [2.142, 7.45, 18.535], [10.448, 0.495, 14.701], [2.748, 10.056, 21.369], [6.253, 10.054, 21.368], [2.467, 1.105, 15.179], [4.5, 3.391, 20.891], [4.824, 2.72, 13.871], [6.253, 8.682, 22.838], [9.751, 8.68, 22.849], [8.011, 8.643, 20.886], [8.45, 5.973, 16.571], [2.748, 6.242, 22.898], [7.396, 9.256, 16.816], [4.501, 0.667, 21.082], [9.748, 4.801, 21.374], [8.0, 5.919, 21.078], [6.251, 0.989, 22.896], [9.936, 2.391, 18.964], [8.165, 1.685, 18.942], [4.5, 7.389, 22.469], [4.533, 3.585, 18.683], [0.992, 8.643, 20.886], [8.003, 3.393, 20.889], [9.914, 7.788, 18.485], [5.901, 1.984, 18.93], [2.864, 9.836, 19.29], [0.999, 0.67, 21.08], [2.747, 4.802, 21.376], [4.499, 5.916, 21.083], [1.349, 3.11, 18.494], [4.652, 8.81, 17.512], [6.252, 3.431, 22.844], [4.396, 5.356, 12.964], [8.002, 0.67, 21.077], [1.113, 10.098, 16.996], [6.895, 7.136, 18.7], [0.999, 3.392, 20.893], [2.746, 8.682, 22.837], [6.25, 6.241, 22.896], [8.002, 2.137, 22.471], [6.25, 4.803, 21.373], [5.868, 6.665, 13.126], [4.501, 8.641, 20.886], [3.081, 3.462, 17.086], [2.731, 4.542, 19.36], [3.928, 2.306, 15.673], [1.191, 9.056, 14.4], [8.271, 0.947, 16.986], [9.545, 10.201, 19.257], [8.002, 7.389, 22.469], [1.042, 4.922, 17.398], [9.746, 3.429, 22.847], [2.621, 5.386, 16.282], [5.373, 9.165, 15.604], [0.997, 7.39, 22.47], [3.153, 1.915, 18.882], [9.747, 6.237, 22.898], [9.75, 10.051, 21.371], [9.75, 0.986, 22.898], [0.998, 5.918, 21.082], [4.577, 0.402, 18.596], [9.625, 5.072, 19.314], [0.592, 2.148, 16.674], [8.048, 8.72, 18.682], [2.75, 3.432, 22.848], [0.999, 2.136, 22.475], [7.383, 2.843, 15.27], [5.564, 9.601, 11.055], [6.579, 1.768, 13.792], [4.724, 0.684, 16.621], [7.559, 0.009, 16.27], [6.834, 0.167, 15.105], [0.64, 6.201, 18.85], [6.872, 3.238, 16.45], [4.153, 5.933, 17.509], [6.454, 10.039, 19.272], [5.545, 3.438, 16.705], [7.831, 3.458, 17.509], [6.154, 4.704, 19.299], [9.138, 5.212, 15.813], [9.261, 2.562, 15.968], [2.953, 4.073, 14.721], [0.34, 9.949, 13.853], [6.11, 7.537, 14.885]]}, "structure_after_r2SCAN": {"cell_angstrom": [10.5, 10.5, 28.0], "elements": "O Si Si O O Si Si O O Si O O Si O O O O O Si O O O O O O O O O Si O O Si O O O Si Si O O O Si O O O Si O O Si O O Si Si Si O Si O O O O Si O O Si Si Si O Si Si O O O O Hf Hf O Hf Hf O O O Hf Hf O O O O O O O O O O Hf O O O Hf Hf Hf O O O O O O Hf O Hf O O O O O O O O O Hf Hf Hf O O O Hf O O O Hf O O Hf Hf Hf O O Hf O O Hf O O Hf O Hf O Mg Mg O B O Mg B O O O O O B Mg O B O", "tags": "100010111110100100110000101010101110111100001000010111000110101000100110121112112212122212122221121221112221121211222221211111121211212222111122111111111111111111", "positions_angstrom": [[10.303, 0.102, 9.83], [2.773, 7.508, 5.983], [5.548, 6.995, 6.787], [3.584, 1.217, 7.728], [2.586, 1.648, 9.935], [3.217, 6.475, 8.493], [10.324, 4.733, 10.415], [2.635, 3.405, 11.885], [4.381, 10.179, 9.764], [7.429, 1.122, 11.288], [7.68, 2.645, 9.09], [2.497, 7.604, 7.582], [1.736, 2.429, 11.002], [8.548, 8.969, 5.825], [0.393, 4.509, 6.562], [10.183, 9.568, 12.353], [6.854, 7.806, 7.299], [10.115, 5.268, 8.924], [3.963, 1.114, 9.29], [5.621, 7.708, 11.787], [9.142, 8.653, 8.395], [6.147, 5.694, 6.025], [2.276, 0.732, 5.596], [8.913, 0.657, 7.362], [0.631, 3.349, 10.291], [10.33, 0.14, 5.218], [1.021, 1.29, 11.914], [8.212, 4.478, 7.269], [0.419, 0.451, 15.75], [4.796, 1.503, 5.446], [8.96, 4.385, 11.178], [2.027, 4.667, 6.515], [2.891, 6.712, 10.046], [6.994, 2.626, 11.912], [5.104, 2.229, 9.767], [0.05, 9.358, 8.816], [6.153, 3.333, 9.269], [6.42, 0.228, 12.142], [8.961, 1.238, 11.729], [2.011, 7.742, 12.28], [6.69, 4.342, 6.726], [7.545, 0.778, 5.102], [4.416, 7.71, 5.831], [2.776, 3.269, 6.106], [10.281, 0.391, 11.425], [5.593, 3.934, 7.868], [2.401, 5.958, 5.547], [9.656, 5.201, 7.377], [9.346, 6.672, 6.766], [7.158, 5.147, 12.86], [8.824, 0.057, 5.83], [3.462, 3.693, 13.208], [1.544, 7.216, 10.817], [0.822, 8.285, 9.814], [1.202, 10.078, 5.923], [2.55, 5.073, 8.003], [4.798, 6.534, 8.147], [0.597, 5.937, 11.161], [9.182, 4.04, 14.977], [6.364, 1.635, 5.859], [6.435, 4.522, 10.337], [6.475, 1.238, 7.441], [7.43, 4.206, 11.606], [3.366, 1.736, 6.212], [7.773, 1.135, 8.424], [0.888, 9.844, 7.513], [1.946, 7.846, 13.907], [8.456, 7.984, 7.091], [6.737, 3.186, 5.614], [3.223, 8.729, 14.378], [7.456, 0.32, 9.807], [1.851, 8.677, 5.33], [3.454, 7.03, 18.606], [3.8, 1.769, 22.276], [1.889, 6.492, 14.796], [7.182, 5.049, 18.296], [0.258, 8.795, 18.496], [2.049, 0.621, 22.7], [1.479, 7.074, 18.353], [9.84, 0.098, 14.53], [2.047, 9.687, 21.172], [5.552, 9.685, 21.171], [1.808, 0.773, 15.024], [3.799, 3.022, 20.694], [4.279, 2.314, 13.668], [5.552, 8.312, 22.641], [9.05, 8.311, 22.652], [7.31, 8.274, 20.689], [7.778, 5.602, 16.358], [2.047, 5.873, 22.701], [6.789, 8.995, 16.672], [3.8, 0.298, 20.885], [9.047, 4.432, 21.177], [7.299, 5.55, 20.881], [5.55, 0.62, 22.699], [9.261, 2.025, 18.782], [7.486, 1.339, 18.785], [3.799, 7.02, 22.273], [3.86, 3.225, 18.481], [0.291, 8.274, 20.689], [7.302, 3.024, 20.692], [9.221, 7.415, 18.284], [5.2, 1.634, 18.759], [2.136, 9.496, 19.113], [0.298, 0.301, 20.884], [2.046, 4.433, 21.179], [3.798, 5.547, 20.886], [0.687, 2.747, 18.311], [4.0, 8.453, 17.434], [5.551, 3.062, 22.647], [4.259, 5.042, 13.034], [7.302, 0.301, 20.88], [0.448, 9.761, 16.839], [6.204, 6.79, 18.493], [0.298, 3.023, 20.697], [2.045, 8.313, 22.64], [5.549, 5.872, 22.699], [7.302, 1.768, 22.274], [5.549, 4.434, 21.176], [5.657, 6.412, 13.12], [3.8, 8.272, 20.689], [2.417, 3.06, 16.872], [2.051, 4.192, 19.161], [3.31, 1.93, 15.46], [0.553, 8.604, 14.303], [7.656, 0.679, 16.805], [8.858, 9.833, 19.07], [7.301, 7.02, 22.272], [0.385, 4.546, 17.192], [9.045, 3.06, 22.65], [1.999, 5.0, 16.106], [4.783, 8.872, 15.567], [0.296, 7.021, 22.273], [2.446, 1.562, 18.712], [9.046, 5.868, 22.701], [9.05, 9.682, 21.174], [9.049, 0.617, 22.702], [0.297, 5.548, 20.885], [3.872, 0.041, 18.454], [8.931, 4.713, 19.113], [-0.069, 1.804, 16.501], [7.373, 8.361, 18.51], [2.049, 3.062, 22.652], [0.298, 1.767, 22.279], [6.786, 2.6, 15.113], [5.522, 9.388, 10.999], [6.093, 1.503, 13.635], [4.061, 0.349, 16.497], [6.938, -0.257, 16.106], [6.191, -0.098, 14.963], [-0.052, 5.83, 18.617], [6.221, 2.919, 16.289], [3.515, 5.53, 17.34], [5.784, 9.696, 19.092], [4.888, 3.075, 16.518], [7.147, 3.127, 17.373], [5.46, 4.366, 19.107], [8.505, 4.887, 15.59], [8.628, 2.302, 15.871], [2.491, 3.768, 14.525], [-0.162, 9.584, 13.71], [5.564, 7.25, 14.884]]}, "run_times": ["melt and quench of 2 cells with the learned potential PET-MAD, 64 runs (162 atoms): 2,674 to 4,575 s each on 4 vCPUs (AMD EPYC, Intel Xeon).", "r²SCAN relaxation, 128 runs (162 atoms): 99 to 1,332 s each on 16 vCPUs (AMD EPYC, Intel Xeon).", "HSE06 single point, 4 runs (162 atoms): 365 to 832 s each on 16 vCPUs (AMD EPYC, Intel Xeon)."]}